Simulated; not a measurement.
{"formula": "BiSe2", "space_group": "C2/m", "property": "point defect", "of": {"defect": "Br on Se's site", "site": ["Se", "4i", 0.351, 0, 0.3911]}, "method": {"name": "HSE06 supercell at one k-point, with the atoms held where r²SCAN+rVV10 left them after a search in PBEsol, and corrected for its size", "program": "VASP 6.6.1, with our DFT code for the band gap and the permittivities, and pydefect 0.10.1 for the correction"}, "notes": ["Charges from +1 to −1 were calculated, in a supercell of 48 atoms whose images lie 11.5 Å apart. There, at one mean-value k-point, away from Γ, VASP relaxed eleven defect structures with PBEsol, and then, with r²SCAN+rVV10, the best at each charge that the defect held. A relaxation stops, often at its first step in the second functional, once it is predicted to gain under 4 meV more in the first or 8 meV in the second, and that gain is counted. One that runs out of steps may have up to 50 meV left. The size correction (after Kumagai and Oba) uses a static permittivity of 13 to 93 by axis. Of two sites it is on the one that is lowest at a charge of +1, by 0.65 eV in PBEsol. Its other charges were started only there, and on another site its levels may differ.", "Only the nearest neighbours are listed, so longer bonds may be left out.", "A shallow level's depth isn't the hybrid's own, since the model takes its mass and permittivity from the study in r²SCAN.", "The remaining notes are on the crystal's structure and ground state.", "The ground state's two gaps alone don't show whether spin–orbit coupling has inverted the bands.", "Without spin–orbit coupling, the gap in r²SCAN+rVV10 of a compound of Pb, Bi or Po can be far wider than the real one, as it is in PbTe and Bi₂Te₃.", "With spin–orbit coupling a gap in r²SCAN+rVV10 is usually too narrow, unless the bands are inverted, so it needn't be nearer the real one than the gap without."], "caution": "Some of these results are doubtful; see the notes after them.", "values": {"host_band_gap_eV": 1.03, "stable_charges": [1, 0], "transition_levels": [{"charges": "+1/0", "above_valence_band_eV": 1.03, "below_conduction_band_eV": 0.0, "kind": "shallow donor"}]}, "structure": {"cell": {"a": 11.213, "b": 4.103, "c": 8.035, "beta": 107.4}, "sites": [["Bi", "4i", 0.1013, 0, 0.3275], ["Se", "4i", 0.351, 0, 0.3911], ["Se", "4i", 0.3903, 0, 0.9299]], "relaxed_in": "r²SCAN+rVV10", "starting_structure": "a calculated one from the Alexandria database"}, "ground_state": {"method": "r²SCAN+rVV10", "program": "our DFT code", "energy_above_hull_meV_per_atom": 37, "magnetic_order": "none"}, "notes_on_the_results": {"notes": ["VASP then ran HSE06 on two of the defect's structures and on the perfect cell, with the atoms held. Those are the states that were stable in r²SCAN or might become so, and the hybrid hasn't tested any other charge. The valence-band top is the perfect cell's highest level, moved by r²SCAN's step from its k-point to the true top, and the gap of 1.0 eV is HSE06's by our DFT code. These values leave out spin–orbit coupling, which narrows the ground state's gap by 0.50 eV.", "As the Fermi level rises through the gap, the defect's charge goes from +1 to 0. (+1/0) is shallow: no deeper state of its electron was found, and a hydrogen-like model with a calculated band mass of 0.19 free-electron masses binds it by under 0.01 eV. No negative state was found to be stable in the gap.", "Counting from the valence-band top, the study from r²SCAN+rVV10's energies, in the same gap, has (+1/0) shallow, under 0.01 eV from the conduction-band bottom by a hydrogen-like model.", "At a charge of +1, it has 3 Bi at 2.87 to 3.26 Å and 1 Se at 3.45 Å, where Se had 3 Bi at 2.69 to 2.98 Å and 1 Se at 3.28 Å.", "At a charge of −1 the extra electrons spread widely from each of the search's usual starting structures that settled in PBEsol, whose conduction band lies too low. So four distorted starting structures were relaxed again at a k-point where that band lies 0.34 eV higher. The lowest structure that kept those electrons localised wasn't the best at that charge back at the usual k-point. A DX centre isn't ruled out.", "The remaining notes are on the crystal's structure and ground state.", "The crystal's relaxation moved far from the starting structure.", "The crystal's relaxation began in space group P-1 with 6 atoms in the primitive cell, and ended within 0.03 Å of the higher symmetry of space group C2/m.", "Another structure of this formula, one from the Materials Project in space group C2/m too but with its atoms arranged differently, lies 22 meV per atom below the crystal."], "on_the_method": {"known_error": "Twenty donors' levels were 0.13 eV from measured ones on average, but the eight deeper than 0.1 eV were 0.3 off and the worst 1.2."}}, "run_times": {"this_property": ["Our DFT code, r²SCAN single point, 2 runs (6 atoms): 9 s (64 k-points) and 16 s (216 k-points) on 4 vCPUs (AMD EPYC).", "Our DFT code, r²SCAN single point with band energies (6 atoms, 160 k-points, bands at 371 k-points): 13 s on 16 vCPUs (AMD EPYC).", "Our DFT code, r²SCAN single point with band energies, 4 runs (6 atoms, 160 k-points): from 15 s (bands at 45 k-points) to 19 s (bands at 15 k-points) on 4 vCPUs (AMD EPYC), summing to 71 s.", "Our DFT code, HSE06 single point with band energies (6 atoms, 105 k-points, bands at 8 k-points): 3.0 min on 16 vCPUs (AMD EPYC).", "Our DFT code, r²SCAN single point with band energies (6 atoms, 120 k-points, bands at 4 k-points): 11 s on 4 vCPUs (AMD EPYC).", "Our DFT code, r²SCAN DFPT Γ-point phonons, permittivity and Born charges with their ground state (6 atoms, 160 k-points, 972-point k-mesh for the density and further k-points of its own for the field's response): 88 s on 16 vCPUs (AMD EPYC).", "pydefect, finite-size charge corrections, 12 runs: 2 to 4 s each on 4 vCPUs, summing to 32 s.", "Its runs, timed or not, include those on the perfect crystal, and the semilocal search for the defect's structures."]}}